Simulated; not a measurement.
{"formula": "Cs2TeO3", "space_group": "P321", "property": "phonon spectrum", "method": {"name": "harmonic phonons by finite displacements in r²SCAN+rVV10", "program": "Our DFT code for the forces and phonopy 4.13 for the interpolation, with our own scripts for the force constants and sums", "known_error": "In our tests of r²SCAN, 11 of 136 crystals with a measured structure had an imaginary mode, and in 7 crystals whose lowest mode was at 20i to 73i cm⁻¹, VASP's lay within 9 cm⁻¹ of it."}, "notes": ["The force constants are from frozen waves at 4 distinct wavevectors, on a superlattice that is at least 13 Å across.", "The LO–TO splitting is from Born charges and ε∞ found by perturbation theory in our DFT code with r²SCAN.", "The optical frequencies at Γ are without the shift of the longitudinal modes.", "The zone's boundary is listed only where a wave doubles the cell.", "The dispersion's lines are in the reciprocal axes of the conventional cell, and run from Γ up to the wave that doubles the primitive cell. A point with * is interpolated, which is least sure for the lowest branches, and can make a real mode imaginary. At ζ = 0 the longitudinal modes have their shift for that direction.", "A negative frequency is an imaginary one.", "The values leave out spin–orbit coupling.", "The remaining notes are on the crystal's structure and ground state.", "The gap in r²SCAN+rVV10 is typically 20 to 30% too narrow, by our tests."], "caution": "Some of these results are doubtful; see the notes after them.", "values": {"has_imaginary_modes": true, "most_imaginary_frequency_cm-1": -14, "most_imaginary_at": "L", "highest_frequency_cm-1": 769, "optical_frequencies_at_gamma_cm-1": [48, 48, 54, 54, 57, 61, 66, 66, 73, 73, 73, 88, 92, 92, 93, 103, 104, 104, 108, 110, 110, 287, 287, 288, 288, 323, 351, 715, 715, 718, 718, 759, 767], "highest_longitudinal_frequency_at_gamma_cm-1": 768, "frequencies_at_zone_boundary_cm-1": {"L": [-14, 27, 41, 44, 46, 47, 50, 54, 63, 63, 66, 73, 78, 82, 88, 91, 94, 95, 100, 101, 104, 115, 121, 146, 286, 289, 295, 297, 336, 341, 717, 719, 730, 740, 761, 764], "M": [12, 21, 31, 42, 44, 46, 49, 50, 58, 59, 62, 70, 79, 81, 91, 95, 97, 97, 103, 104, 109, 110, 114, 150, 286, 290, 299, 300, 332, 335, 717, 718, 722, 757, 761, 762], "A": [20, 20, 33, 33, 46, 60, 60, 63, 64, 67, 67, 68, 78, 78, 85, 86, 86, 93, 104, 107, 107, 109, 109, 126, 287, 287, 289, 289, 352, 359, 716, 716, 717, 717, 765, 769]}, "dispersion_cm-1": {"(ζ, 0, 0)": {"ζ = 0": [0, 0, 0, 48, 51, 54, 54, 57, 61, 66, 69, 73, 73, 73, 88, 92, 93, 96, 103, 104, 107, 108, 110, 142, 287, 288, 288, 297, 323, 351, 715, 718, 718, 759, 759, 767], "ζ = 1/4*": [16, 21, 31, 39, 44, 47, 51, 56, 57, 59, 62, 70, 74, 83, 93, 94, 97, 98, 100, 105, 108, 109, 111, 145, 287, 289, 293, 299, 326, 345, 716, 718, 720, 758, 759, 765], "ζ = 1/2": [12, 21, 31, 42, 44, 46, 49, 50, 58, 59, 62, 70, 79, 81, 91, 95, 97, 97, 103, 104, 109, 110, 114, 150, 286, 290, 299, 300, 332, 335, 717, 718, 722, 757, 761, 762]}, "(ζ, ζ, 0)": {"ζ = 0": [0, 0, 0, 48, 51, 54, 54, 57, 61, 66, 69, 73, 73, 73, 88, 92, 93, 96, 103, 104, 107, 108, 110, 142, 287, 288, 288, 297, 323, 351, 715, 718, 718, 759, 759, 767], "ζ = 1/3*": [11, 11, 34, 39, 44, 44, 55, 55, 59, 63, 63, 63, 81, 84, 84, 95, 95, 102, 102, 102, 107, 116, 116, 146, 285, 293, 299, 299, 332, 332, 719, 720, 720, 756, 762, 762], "ζ = 1/2": [12, 21, 31, 42, 44, 46, 49, 50, 58, 59, 62, 70, 79, 81, 91, 95, 97, 97, 103, 104, 109, 110, 114, 150, 286, 290, 299, 300, 332, 335, 717, 718, 722, 757, 761, 762]}, "(0, 0, ζ)": {"ζ = 0": [0, 0, 0, 48, 48, 54, 54, 57, 61, 66, 66, 73, 73, 74, 88, 92, 92, 98, 103, 104, 104, 110, 110, 130, 287, 287, 288, 288, 351, 360, 715, 715, 718, 718, 767, 768], "ζ = 1/4*": [12, 12, 28, 39, 41, 57, 59, 60, 64, 66, 67, 73, 75, 75, 86, 89, 90, 95, 103, 105, 106, 109, 110, 128, 287, 288, 288, 289, 351, 359, 716, 716, 718, 718, 766, 769], "ζ = 1/2": [20, 20, 33, 33, 46, 60, 60, 63, 64, 67, 67, 68, 78, 78, 85, 86, 86, 93, 104, 107, 107, 109, 109, 126, 287, 287, 289, 289, 352, 359, 716, 716, 717, 717, 765, 769]}}, "density_of_states": {"bin_width_cm-1": 40, "percent_of_modes": [10, 27, 27, 3, 0, 0, 0, 11, 6, 0, 0, 0, 0, 0, 0, 0, 0, 6, 5, 6], "percent_imaginary": 0.1}, "mean_frequency_cm-1": null, "zero_point_energy_meV_per_atom": null, "vibrational_entropy_J_per_K_mol_atoms": null, "isochoric_heat_capacity_J_per_K_mol_atoms": null}, "structure": {"cell": {"a": 6.721, "c": 7.867}, "sites": [["Cs", "1a", 0, 0, 0], ["Cs", "1b", 0, 0, 0.5], ["Cs", "2d", "1/3", "2/3", 0.1342], ["Te", "2d", "1/3", "2/3", 0.6573], ["O", "6g", 0.14, 0.3898, 0.7653]], "relaxed_in": "r²SCAN+rVV10", "starting_structure": "a calculated one from the Materials Project"}, "ground_state": {"method": "r²SCAN+rVV10", "program": "our DFT code", "energy_above_hull_meV_per_atom": 0, "magnetic_order": "none"}, "notes_on_the_results": {"notes": ["There are imaginary modes at 1 of the 4 wavevectors that were calculated. The lowest calculated mode is 14i cm⁻¹ at L. It has 64% of its kinetic energy on Cs and 32% on O, and moves the atoms mostly perpendicular to c. O moves furthest. So the crystal would probably distort at 0 K, unless zero-point motion prevents it. Heat can make such a structure stable, which harmonic phonons can't show.", "The sums over the modes don't count as values, since they need every mode to be real. With every imaginary mode, which is 0.1% of all, taken as a real one of the same size, the sums over the zone give a mean frequency of 224 cm⁻¹, a zero-point energy of 41.6 meV per atom, and at 298 K an entropy of 39.3 and a heat capacity of 21.5 J/(K·mol of atoms). The lowest gap in the spectrum runs from 150 to 285 cm⁻¹."]}, "run_times": {"this_property": ["Our DFT code, r²SCAN+rVV10 single point, 15 runs (12 atoms, 48 k-points): 15 to 20 s each on 4 vCPUs (AMD EPYC), summing to 4.6 min.", "Our DFT code, r²SCAN+rVV10 single point, 43 runs (24 atoms, 24 k-points): 7 to 18 s each on 16 vCPUs, summing to 9.1 min.", "Our DFT code, r²SCAN DFPT permittivity and Born charges with their ground state (12 atoms, 36 k-points, further k-points of its own for the field's response): 11 s on 16 vCPUs (AMD EPYC).", "phonopy, phonon spectrum and thermal properties from given force constants (12 atoms): 3 s on 4 vCPUs (AMD EPYC).", "phonopy, phonon density of states from given force constants (12 atoms): 2 s on 4 vCPUs (AMD EPYC).", "phonopy, phonon dispersion from given force constants (12 atoms): 2 s on 4 vCPUs (AMD EPYC).", "Together these used 2.8 vCPU-hours."]}}